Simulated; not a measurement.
{"material": "SrCu2Ga", "space_group": "R-3m (166)", "method": "Plane-wave PAW DFT in our DFT code, on a perfect, fully ordered crystal, which may really be disordered, or stable only at another pressure or temperature. The main method, r²SCAN, relaxed it at 0 K within its space group, and searched its primitive cell for a lower electronic or magnetic state. Its Fermi surface is in r²SCAN, PBEsol, LAK (the meta-GGA of Lebeda, Aschebrock and Kümmel), HSE06 and r²SCAN with spin–orbit coupling, all from that structure and any moments, with no further search. Spin–orbit coupling is left out unless it's named. The interpolated bands were cut into sheets at a row of energies, for a thermal mean at 295 K, and Chambers's formula was summed over the electrons' semiclassical orbits on them, without magnetic breakdown. Except in any section on phonons, the scattering isn't calculated. Every state is assumed to have either the same mean free path λ or the same relaxation time, whose size then cancels from the weak-field Hall coefficient. In PBEsol and r²SCAN with spin–orbit coupling the sheets are the program's coarser ones, since the run with the usual ones failed. The Hall tensors for assumed scattering in PBEsol and r²SCAN with spin–orbit coupling, at 295 K, and any bands' parts of them, come instead from further runs, in which our own code summed the weak-field limit of Chambers's formula over the sheets' triangles, with no orbits. Those sheets were cut at the usual accuracy.", "definitions": "The Hall tensor R is that of E = (R B) × J, and is negative for electrons. Its mean is a third of its trace. The Hall density is 1/|eR|, from that mean, and counts the carriers only for a single round pocket. ρλ is the resistivity times an equal path, and its mean is that of the mean conductivity. The Hall mobility is the size of the mean R over the mean resistivity, so in an anisotropic metal it mixes directions. It's left out where the anisotropy is extreme, or puts it above the mobility for every choice of axes. The ballistic conductance is per area of the named plane. x lies along a, y in the plane of a and b, and z at right angles to both.", "tests": "Our tests, as shares of a Hall tensor's largest component (or of 0.5e-10 m³/C, if that is more), for assumed scattering: in the main method, finer meshes and sheets moved about 4,000 metals' tensors at 0 K by a median 0.3%, about one in 100 by over 10%, and the worst by 56%. Our own sum over the triangles stands in for the orbits where the usual sheets failed, where ρλ differs over tenfold between directions, or where the tensors at 0 and 295 K lie very far apart. In PBEsol, VASP with BoltzTraP2 repeated 131 cells of up to 8 atoms within a median 2.5% for equal paths and 5% for equal times, though a tenth were over about 20% off, and the worst 73%. The finer settings moved the mean transverse magnetoresistance at 100 T nm by a median 0.3% of itself and up to 20%, where it's over 0.001%. HSE06's k-mesh is twice as coarse as the others', and neither it nor the phonons' meshes were tested.", "lab_check": "Our Hall coefficients missed their lab check, which was fixed beforehand for equal paths. In 15 nonmagnetic compounds at room temperature, two of them silicides and none an aluminide, the main method's differed from the measured ones by a median 59%, with one sign wrong, and 5 of 14 elements' signs were wrong too. For equal times the compounds' differed by 57%, with no sign wrong. With the phonons' own scattering they differed by 39%, with no sign wrong, in the 14 that gave a value. Most of the measurements are of films or were read off figures, and three doubtful ones were left out. Other studies of three of our worst misses, which we looked for only afterwards, differ from those used by up to tenfold and lie nearer to ours, so these figures may overstate our errors up to twofold.", "doubts": ["Some of these results are doubtful; see the notes after them."], "with_the_phonons'_scattering": {"method": "The linearised Boltzmann equation was solved at 295 K, at each functional's own 0 K lattice and without spin–orbit coupling, with harmonic phonons and their couplings from density-functional perturbation theory. It leaves out thermal expansion, anharmonicity, defects and all other scattering. The mean free path is ρλ over the resistivity, averaged over three axes.", "doubts": ["Some of these results are doubtful; see the notes after them."], "by_method": {"r²SCAN": {"Hall_coefficient_1e-10_m3_C": {"field along a": 0.201, "field along c": 0.204, "mean": 0.202}, "resistivity_uohm_cm": {"along a": 9.91, "along c": 96.7, "mean": 14.1}, "mean_free_path_nm": 7.68, "Hall_mobility_cm2_V_s": 1.4, "cell_lengths_A": [4.237, 4.237, 15.996]}, "PBEsol": {"Hall_coefficient_1e-10_m3_C": {"field along a": 0.65, "field along c": 0.283, "mean": 0.528}, "resistivity_uohm_cm": {"along a": 9.6, "along c": 63.7, "mean": 13.4}, "mean_free_path_nm": 8.09, "Hall_mobility_cm2_V_s": 3.9, "cell_lengths_A": [4.214, 4.214, 15.807]}, "RPBE": {"Hall_coefficient_1e-10_m3_C": {"field along a": -0.223, "field along c": -0.267, "mean": -0.238}, "resistivity_uohm_cm": {"along a": 11.7, "along c": 77.0, "mean": 16.3}, "mean_free_path_nm": 6.66, "Hall_mobility_cm2_V_s": 1.5, "cell_lengths_A": [4.344, 4.344, 16.317]}}, "the_resistivity's_lab_check": "This method missed its lab check. At room temperature the main method differed from the measured phonon-limited resistivities of 10 compounds by a factor of 1.6 on average (7 too low). Studies of one compound can differ by 70%. It differed from 16 less certain values, most of which include defects' resistance, by a factor of 1.9 on average (15 too low).", "notes_on_the_results": {"doubts": ["In r²SCAN and RPBE the program puts the Hall tensor's numerical error at over 5%.", "With the phonons' scattering, the methods disagree on the mean Hall coefficient's sign."]}}, "Hall_coefficient_at_295_K_for_assumed_scattering_1e-10_m3_C": {"r²SCAN": {"equal_mean_free_paths": {"field along a": 0.579, "field along c": 2.14, "mean": 1.1}, "equal_relaxation_times": {"field along a": 0.077, "field along c": 1.4, "mean": 0.517}}, "PBEsol": {"equal_mean_free_paths": {"field along a": 1.4, "field along c": 2.39, "mean": 1.73}, "equal_relaxation_times": {"field along a": 0.179, "field along c": 1.38, "mean": 0.579}}, "LAK": {"equal_mean_free_paths": {"field along a": 0.622, "field along c": 2.33, "mean": 1.19}, "equal_relaxation_times": {"field along a": -0.009, "field along c": 1.54, "mean": 0.508}}, "HSE06": {"equal_mean_free_paths": {"field along a": -0.809, "field along c": 2.09, "mean": 0.156}, "equal_relaxation_times": {"field along a": -1.54, "field along c": 1.2, "mean": -0.625}}, "r²SCAN with spin–orbit coupling": {"equal_mean_free_paths": {"field along a": 0.601, "field along c": 2.15, "mean": 1.12}, "equal_relaxation_times": {"field along a": 0.021, "field along c": 1.41, "mean": 0.483}}}, "its_mean_for_equal_paths": {"sign": "All 5 methods with a value have it positive, though they share that assumption.", "range_across_methods_1e-10_m3_C": 1.57, "as_percent_of_their_mean_size": 150.0, "equal_times_give_the_opposite_sign_in": ["HSE06"]}, "by_band_in_r²SCAN_for_equal_paths": {"about": "The bands near the Fermi level, upwards in energy, but for those with next to no part. Two that a screw axis sticks together on a face of the zone count as one.", "bands": [{"percent_of_the_conductivity": 23.5, "part_of_the_mean_Hall_coefficient_1e-10_m3_C": -0.653}, {"percent_of_the_conductivity": 73.2, "part_of_the_mean_Hall_coefficient_1e-10_m3_C": 2.45}, {"percent_of_the_conductivity": 3.3, "part_of_the_mean_Hall_coefficient_1e-10_m3_C": -0.702}]}, "magnetoresistance": {"about": "The rise of the resistivity in a field, in % and to no finer than 0.001, for equal paths. It depends only on the field times the path. A mean is over fields and currents along x, y and z. These values have no lab check.", "transverse_mean": {"r²SCAN": {"100 T nm": 1.3, "1000 T nm": 33.0}, "PBEsol": {"100 T nm": 1.4, "1000 T nm": 30.0}, "LAK": {"100 T nm": 1.3, "1000 T nm": 34.0}, "HSE06": {"100 T nm": 1.5, "1000 T nm": 36.0}, "r²SCAN with spin–orbit coupling": {"100 T nm": 1.3, "1000 T nm": 33.0}}, "longitudinal_mean": {"r²SCAN": {"100 T nm": 0.88, "1000 T nm": 15.0}, "PBEsol": {"100 T nm": 0.79, "1000 T nm": 13.0}, "LAK": {"100 T nm": 0.93, "1000 T nm": 17.0}, "HSE06": {"100 T nm": 1.0, "1000 T nm": 18.0}, "r²SCAN with spin–orbit coupling": {"100 T nm": 0.86, "1000 T nm": 15.0}}, "in_r²SCAN_at_100_T_nm": {"field along x": {"current along x": 0.43, "current along y": 0.65, "current along z": 1.7}, "field along y": {"current along x": 0.67, "current along y": 0.41, "current along z": 1.7}, "field along z": {"current along x": 1.6, "current along y": 1.6, "current along z": 1.8}}}, "Fermi_surface": {"r²SCAN": {"rho_lambda_1e-16_ohm_m2": {"along a": 8.96, "along c": 48.3, "mean": 12.3}, "mean_speed_1e5_m_s": 8.62, "ballistic_conductance_1e15_S_m2": {"(0001)": 0.235, "(10-10)": 0.74, "(11-20)": 0.726, "(10-11)": 0.723}}, "PBEsol": {"rho_lambda_1e-16_ohm_m2": {"along a": 9.19, "along c": 34.4, "mean": 12.2}, "mean_speed_1e5_m_s": 8.29, "ballistic_conductance_1e15_S_m2": {"(0001)": 0.279, "(10-10)": 0.729, "(11-20)": 0.715, "(10-11)": 0.717}}, "LAK": {"rho_lambda_1e-16_ohm_m2": {"along a": 9.07, "along c": 52.8, "mean": 12.5}, "mean_speed_1e5_m_s": 8.54, "ballistic_conductance_1e15_S_m2": {"(0001)": 0.222, "(10-10)": 0.73, "(11-20)": 0.716, "(10-11)": 0.711}}, "HSE06": {"rho_lambda_1e-16_ohm_m2": {"along a": 8.85, "along c": 42.6, "mean": 12.0}, "mean_speed_1e5_m_s": 9.57, "ballistic_conductance_1e15_S_m2": {"(0001)": 0.254, "(10-10)": 0.754, "(11-20)": 0.739, "(10-11)": 0.733}}, "r²SCAN with spin–orbit coupling": {"rho_lambda_1e-16_ohm_m2": {"along a": 8.98, "along c": 48.3, "mean": 12.3}, "mean_speed_1e5_m_s": 8.58, "ballistic_conductance_1e15_S_m2": {"(0001)": 0.234, "(10-10)": 0.738, "(11-20)": 0.725, "(10-11)": 0.721}}}, "at_0_K": {"Hall_coefficient_1e-10_m3_C": {"r²SCAN": {"equal_mean_free_paths": {"field along a": 1.79, "field along c": 2.19, "mean": 1.92}, "equal_relaxation_times": {"field along a": 0.825, "field along c": 1.51, "mean": 1.05}}}, "largest_change_of_a_component_with_finer_meshes_and_sheets_in_r²SCAN": {"equal_mean_free_paths": {"1e-10_m3_C": 0.065, "percent_of_the_largest_component": 3.0}, "equal_relaxation_times": {"1e-10_m3_C": 0.003, "percent_of_the_largest_component": 0.2}}}, "copper_calculated_likewise": {"Hall_coefficient_at_295_K_1e-10_m3_C": {"with_the_phonons'_scattering": {"r²SCAN": -0.399, "PBEsol": -0.389, "RPBE": -0.477}, "equal_mean_free_paths": {"r²SCAN": -0.357, "PBEsol": -0.358, "LAK": -0.35, "HSE06": -0.375}, "equal_relaxation_times": {"r²SCAN": -0.452, "PBEsol": -0.453, "LAK": -0.444, "HSE06": -0.472}}, "transverse_magnetoresistance_at_100_T_nm_percent": {"r²SCAN": 0.027, "PBEsol": 0.027, "LAK": 0.027, "HSE06": 0.028}}, "structure_in_r²SCAN": {"conventional_cell": {"lengths_A": [4.2373, 4.2373, 15.9961], "angles_deg": [90.0, 90.0, 120.0]}, "primitive_vectors_A": [[2.1187, 1.2232, 5.332], [-2.1187, 1.2232, 5.332], [0.0, -2.4464, 5.332]], "fractional_sites": [["Sr", 0.0, 0.0, 0.0], ["Cu", 0.1881, 0.1881, 0.1881], ["Cu", 0.8119, 0.8119, 0.8119], ["Ga", 0.5, 0.5, 0.5]]}, "notes_on_the_results": {"doubts": ["The mean Hall coefficient's sign depends on the scattering: r²SCAN's for equal paths is the opposite of that for the phonons' own scattering in RPBE, and so may be wrong.", "In r²SCAN its ρλ differs 5.4-fold between directions, so a polycrystal's Hall coefficient can lie far from this mean."]}, "run_times": ["r²SCAN relaxation of the crystal, with a search for lower electronic states, in our DFT code (4 atoms): 70 s on 32 vCPUs (AMD EPYC).", "r²SCAN Fermi sheets at 295 K, with their orbits in a magnetic field, in our DFT code (4 atoms): 224 s on 16 vCPUs (AMD EPYC).", "r²SCAN Fermi sheets at 0 K, with their orbits in a magnetic field, in our DFT code, 2 runs (4 atoms): 29 to 52 s each on 16 vCPUs (AMD EPYC 9755, Intel Xeon).", "PBEsol Fermi sheets at 295 K, with their orbits in a magnetic field, in our DFT code, in which at least one calculation stopped for want of memory: 87 s on 16 vCPUs (AMD EPYC 9755).", "PBEsol Fermi sheets at 295 K, with their orbits in a magnetic field, in our DFT code (4 atoms): 68 s on 16 vCPUs (Intel Xeon).", "LAK Fermi sheets at 295 K, with their orbits in a magnetic field, in our DFT code (4 atoms): 168 s on 16 vCPUs (Intel Xeon).", "HSE06 Fermi sheets at 295 K, with their orbits in a magnetic field, in our DFT code (4 atoms): 256 s on 16 vCPUs (Intel Xeon).", "r²SCAN with spin–orbit coupling Fermi sheets at 295 K, with their orbits in a magnetic field, in our DFT code, in which at least one calculation stopped for want of memory: 106 s on 16 vCPUs (Intel Xeon).", "r²SCAN with spin–orbit coupling Fermi sheets at 295 K, with their orbits in a magnetic field, in our DFT code (4 atoms): 38 s on 16 vCPUs (AMD EPYC).", "r²SCAN phonons and their Hall coefficient, in our DFT code (4 atoms): 1,566 s on 32 vCPUs (AMD EPYC).", "PBEsol relaxation of the crystal, with a search for lower electronic states, in our DFT code (4 atoms): 45 s on 32 vCPUs (AMD EPYC).", "PBEsol phonons and their Hall coefficient, in our DFT code (4 atoms): 1,103 s on 32 vCPUs (AMD EPYC).", "RPBE relaxation of the crystal, with a search for lower electronic states, in our DFT code (4 atoms): 134 s on 32 vCPUs (AMD EPYC).", "RPBE phonons and their Hall coefficient, in our DFT code (4 atoms): 2,006 s on 32 vCPUs (AMD EPYC).", "PBEsol Fermi sheets at 295 K, for the sum over their triangles, in our DFT code (4 atoms): 201 s on 16 vCPUs (Intel Xeon).", "r²SCAN with spin–orbit coupling Fermi sheets at 295 K, for the sum over their triangles, in our DFT code (4 atoms): 487 s on 16 vCPUs (Intel Xeon 6975P-C)."]}